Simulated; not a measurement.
{"series": "CCHCO*, on the clean faces of conductors", "what_changes": "the face", "about": "These values are gathered from the members' own records, and the series may have further members that aren't given here. A pair of members is compared in the methods that have both. The methods disagree on it if two put it in opposite orders, each by more than any stated margin, and it's otherwise too close to tell if one is within that margin. Signs are counted likewise. A percentage is null where the mean size is within the margin. Agreement between methods doesn't show that they're right.", "quantities": [{"quantity": "the energy of 3 CH4(g) + H2O(g) → CCHCO* + 6.5 H2(g), in eV", "methods_and_checks": ["Plane-wave PAW DFT. rev-vdW-DF2 made the structures and vibrations, from starts that learned potentials proposed, and r²SCAN+rVV10, optB88-vdW and RPBE are single points on those structures. optB88-vdW is close kin to rev-vdW-DF2, so their agreement shows little, and RPBE has no dispersion, so it binds large fragments too weakly. A star marks what is adsorbed. Each fragment is alone in its cell on a clean face, where a film that grows is crowded and rough. Energies are electronic, with no zero-point energy unless they say so. Against 9 binding energies of H, O and small molecules on Ru, Rh and Ir, derived from measurements, the mean absolute error was 0.33 eV (29% of the mean size) in rev-vdW-DF2, 0.49 (43%) in r²SCAN+rVV10, 0.33 (29%) in optB88-vdW and 0.29 (25%) in RPBE. In rev-vdW-DF2, all of them were too strong. RPBE's error is mostly that of NH₃ and two alkanes, which it binds too weakly or not at all. In rev-vdW-DF2, 7 differences between them of over 0.2 eV (0.61 on average) were 25% off, and 100% had the right sign. So rev-vdW-DF2 missed our pass mark (0.2 eV and 25%, with differences under 50% off and 85% right in sign). Trends between faces are barely tested. No measured case had a halogen, a precursor or a large ligand, or was on Mo or a compound."], "members": [{"member": "Co(0001)", "rev-vdW-DF2": 4.09, "r²SCAN+rVV10": 5.01, "optB88-vdW": 4.12, "RPBE": 5.56}, {"member": "Cu(111)", "rev-vdW-DF2": 6.1, "r²SCAN+rVV10": 6.57, "optB88-vdW": 6.01, "RPBE": 6.88}, {"member": "Ir(100)", "rev-vdW-DF2": 3.4, "r²SCAN+rVV10": 3.77, "optB88-vdW": 3.43, "RPBE": 4.51}, {"member": "Ir(111)", "rev-vdW-DF2": 3.51, "r²SCAN+rVV10": 3.87, "optB88-vdW": 3.55, "RPBE": 4.65}, {"member": "Ir(211)", "rev-vdW-DF2": 3.1, "r²SCAN+rVV10": 3.42, "optB88-vdW": 3.18, "RPBE": 4.26}, {"member": "Mo(110)", "rev-vdW-DF2": 2.42, "r²SCAN+rVV10": 2.78, "optB88-vdW": 2.43, "RPBE": 3.73}, {"member": "Ni(111)", "rev-vdW-DF2": 4.24, "r²SCAN+rVV10": 4.71, "optB88-vdW": 4.24, "RPBE": 5.59}, {"member": "Pt(111)", "rev-vdW-DF2": 3.75, "r²SCAN+rVV10": 4.0, "optB88-vdW": 3.8, "RPBE": 4.93}, {"member": "Rh(111)", "rev-vdW-DF2": 3.71, "r²SCAN+rVV10": 3.99, "optB88-vdW": 3.77, "RPBE": 5.05}, {"member": "Rh(211)", "rev-vdW-DF2": 3.14, "r²SCAN+rVV10": 3.47, "optB88-vdW": 3.19, "RPBE": 4.33}, {"member": "Ru(0001)", "rev-vdW-DF2": 3.09, "r²SCAN+rVV10": 3.43, "optB88-vdW": 3.17, "RPBE": 4.44}, {"member": "Ru(10-15)", "rev-vdW-DF2": 2.95, "r²SCAN+rVV10": 3.27, "optB88-vdW": 3.02, "RPBE": 4.39}], "agreement": {"margin": 0.05, "all methods but RPBE": {"on_each_member's_sign": {"agree": 12, "disagree": 0}, "on_each_pair's_order": {"agree": 61, "disagree": 1, "too_close_to_tell": 4}}, "all methods": {"on_each_member's_sign": {"agree": 12, "disagree": 0}, "on_each_pair's_order": {"agree": 58, "disagree": 3, "too_close_to_tell": 5}}, "r²SCAN+rVV10 against rev-vdW-DF2": {"on_each_member's_sign": {"agree": 12, "disagree": 0}, "on_each_pair's_order": {"agree": 61, "disagree": 1, "too_close_to_tell": 4}, "mean_difference": 0.399, "mean_absolute_difference_as_percent_of_the_mean_size": 11.0, "mean_absolute_difference_in_changes_between_members_as_percent_of_their_mean_size": 16.3}, "optB88-vdW against rev-vdW-DF2": {"on_each_member's_sign": {"agree": 12, "disagree": 0}, "on_each_pair's_order": {"agree": 62, "disagree": 0, "too_close_to_tell": 4}, "mean_difference": 0.0342, "mean_absolute_difference_as_percent_of_the_mean_size": 1.4, "mean_absolute_difference_in_changes_between_members_as_percent_of_their_mean_size": 5.0}, "RPBE against rev-vdW-DF2": {"on_each_member's_sign": {"agree": 12, "disagree": 0}, "on_each_pair's_order": {"agree": 58, "disagree": 2, "too_close_to_tell": 6}, "mean_difference": 1.24, "mean_absolute_difference_as_percent_of_the_mean_size": 34.1, "mean_absolute_difference_in_changes_between_members_as_percent_of_their_mean_size": 21.2}}}]}